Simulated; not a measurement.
{"formula": "SrZrF6", "space_group": "Cmme", "property": "elastic stiffness", "method": {"name": "r²SCAN, from the stresses under small strains with the atoms relaxed, at 0 K", "program": "dft", "known_error": "In our tests of r²SCAN on semiconductors and insulators without moments, the bulk modulus was typically 6% from the measured one (167 crystals), and the shear modulus 4%, mostly too high (57)."}, "notes": ["The remaining notes are on the crystal's structure and ground state.", "The gap of a halide in r²SCAN is typically 25 to 35% too narrow, by our tests."], "caution": "Some of these results are doubtful; see the notes after them.", "structure": {"cell": {"a": 7.55, "b": 10.946, "c": 5.332}, "sites": [["Sr", "4g", 0, 0.25, 0.4531], ["Zr", "4a", 0.25, 0, 0], ["F", "8m", 0, 0.0764, 0.1543], ["F", "16o", 0.1888, 0.1281, 0.7385]], "relaxed_in": "r²SCAN", "starting_structure": "a calculated one from the Materials Project"}, "values": {"bulk_modulus_GPa": null, "shear_modulus_GPa": null, "young_modulus_GPa": null, "poisson_ratio": null, "elastically_stable": null, "elastic_constants_GPa": null, "density_g_per_cm3": 4.41}, "ground_state": {"method": "r²SCAN", "program": "dft", "energy_above_hull_meV_per_atom": 0, "magnetic_order": "none"}, "notes_on_the_results": {"notes": ["A strain of about 1% moves atoms by up to 0.15 Å, too far for the stresses to be taken as linear in it, so there are no reliable elastic constants. The crystal is very soft along that motion, or unstable. Atoms of the site F2, counting that element's sites in the structure's order, move furthest, one of them roughly along [012], under the strain ε₁ = −1%, ε₄ = −1.5% (x along a and y in the plane of a and b).", "A linear fit to the stresses all the same gives, in GPa, C₁₁ = 180, C₁₂ = 37.7, C₁₃ = 27.2, C₂₂ = 142, C₂₃ = 98.9, C₃₃ = 112, C₄₄ = 57.3, C₅₅ = 6.3, C₆₆ = 2.7 (atoms relaxed under strains of about 1%, x along a and y in the plane of a and b). Hill's mean of those gives a bulk modulus of 82.9 GPa and a shear modulus of 19.6 GPa. These numbers may be far off, and don't count as results."]}, "run_times": {"this_property": ["r²SCAN relaxation in a fixed cell for the elastic constants, 6 runs (16 atoms, 90 k-points): from 21 s to 59 s (both of those: 5 steps) on 4 vCPUs (Intel Xeon), summing to 4.5 min."]}}